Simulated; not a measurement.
{"formula": "LaMg4Pd", "space_group": "Pmma", "property": "optical response and colour of a metal", "method": {"name": "r²SCAN", "program": "dft", "known_error": "In our tests on 21 metals, its reflectance near 633 nm missed the measured one by 4 percentage points in the median, but by 19 to 28 in copper, TiN and AuAl₂, and in an earlier test by 38 in VN."}, "notes": ["The spectrum is that of independent particles, without local fields or spin–orbit coupling. The free electrons' damping isn't calculated, but taken as 0.1 eV. The transitions between bands are smeared by 0.1 eV, and their lifetimes, which would smooth peaks and dips, are left out.", "A reflectance is a flat surface's at normal incidence, and the colour is that of its mirror reflection in daylight. They and ε are means over polarisations. The film is free-standing and has that mean ε, and the sunlight is AM1.5G. The sphere is far smaller than the wavelength, and a value for a range is a mean over photon energy.", "r²SCAN misplaces the f levels of La, so the transitions from or to them are unreliable.", "The lowest plasmon is taken as the first energy at which ε₁ rises through zero with an ε₂ under 2, or under 5 if that zero is sharp. The strongest peak of energy loss can lie far higher. Over 8 eV ε₁ often grazes zero, so the plasmon can be many eV wide, and another zero could have counted. Its energy hasn't been tested against measurement."], "structure": {"cell": {"a": 8.763, "b": 4.301, "c": 7.567}, "sites": [["La", "2e", 0.25, 0, 0.4032], ["Mg", "2a", 0, 0, 0], ["Mg", "2f", 0.25, 0.5, 0.0416], ["Mg", "4j", 0.0613, 0.5, 0.7033], ["Pd", "2e", 0.25, 0, 0.797]], "relaxed_in": "r²SCAN", "starting_structure": "a calculated one from the Alexandria database"}, "values": {"unscreened_plasma_energy_of_free_electrons_eV": 3.3, "least_unscreened_plasma_energy_over_polarisations_eV": 2.7, "polarisation_of_plasmon_and_onset": "along b", "lowest_plasmon_eV": 10.57, "interband_onset_eV": null, "reflectance_percent": {"450 nm": 63, "550 nm": 65, "633 nm": 68, "650 nm": 68}, "permittivity_at_633_nm": {"ε1": -12, "ε2": 17}, "interband_ε2": {"0.5 eV": 76, "0.75 eV": 46, "1 eV": 41, "1.25 eV": 33, "1.5 eV": 25, "2 eV": 16, "3 eV": 6.5, "5 eV": 4.2}, "plasmonic_quality_−ε1/ε2_at_633_nm": 0.72, "colour_CIELAB": {"L*": 85, "a*": 0, "b*": 2, "C*": 2}, "sunlight_absorbed_by_an_opaque_piece_percent": 33, "daylight_through_a_10_nm_film_percent": 29, "width_of_hyperbolic_range_eV": 0.0, "absorption_of_a_small_sphere_in_water_um2_per_um3": {"400 to 700 nm": 23, "700 to 1350 nm": 4.6}, "mean_interband_ε2_from_800_to_2500_nm": 42}, "ground_state": {"method": "r²SCAN", "program": "dft", "energy_above_hull_meV_per_atom": 14, "magnetic_order": "none"}, "notes_on_the_results": {"notes": ["The free electrons' plasma energy is 3.30 eV (3.2 along a, 3.9 along b and 2.7 along c). The plasmon is given for light polarised along b, where the crystal conducts best. With the transitions between bands, the lowest plasmon lies at 10.57 eV, where that polarisation's ε₁ rises through zero and ε₂, with the free electrons' part, is 0.57.", "Up to 8 eV, the mean ε₂ of the transitions between bands has a local peak of 7.7 at 3.6 eV. For light polarised along b, the ε₂ of the transitions between bands is already over 1 at 0.3 eV, the lowest energy that is looked at, so no onset is given. A clear window, in which it stays under 1 just above the plasmon, is looked for only where the plasmon lies under 5 eV.", "At 633 nm, depending on the polarisation, it reflects 65% along a, 71% along b and 67% along c, a contrast of 6 points.", "The absorption of a small sphere of it in water has no strong, clear peak between 0.5 and 5 eV, but rises to 126 μm² per μm³ by 5 eV. The sphere's plasmon needs ε₁ near −3.5 and a small ε₂."]}, "run_times": {"this_property": ["r²SCAN single point with independent-particle optics (12 atoms, 224 k-points, 112-point k-mesh for the optics, 186 bands, k·p interpolation between the k-points): 2.7 min on 4 vCPUs (AMD EPYC)."]}}